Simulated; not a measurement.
{"formula": "SrGeV2O8", "space_group": "P-3", "property": "relaxed structure and formation energy", "method": {"name": "r²SCAN", "program": "dft", "known_error": "On oxides and halides in our tests, it missed measured formation enthalpies by 0.07 eV per atom and volumes by 1% on average. Its competing phases and elements may have used any of our builds. Put on one zero, their energies agreed within 0.13 meV per atom in nine of ten, but about one magnetic run in fifty ended in another state."}, "notes": ["The hull is built from a list of measured and predicted phases of these elements, in the same method. Most of those were relaxed by a learned potential and then loosely by DFT, which in a few left the potential's cell as it was.", "In our tests the cohesive energies of 22 transition metals missed by 0.4 eV per atom on average, and a compound carries its elements' errors in proportion.", "A label such as O1 counts that element's sites, in the structure's order.", "In our tests on thirteen oxides of pentavalent V, the gap in r²SCAN was from 13% narrower than the measured one to 30% wider, and more often wider."], "structure": {"cell": {"a": 5.257, "c": 6.795}, "sites": [["Sr", "1a", 0, 0, 0], ["Ge", "1b", 0, 0, 0.5], ["V", "2d", "1/3", "2/3", 0.2613], ["O", "2d", "1/3", "2/3", 0.0199], ["O", "6g", 0.0802, 0.3123, 0.3315]], "relaxed_in": "r²SCAN", "before_relaxation": {"source": "a calculated one from the Alexandria database", "space_group": "P-3", "cell": {"a": 5.453, "c": 6.807}, "sites": [["Sr", "1a", 0, 0, 0], ["Ge", "1b", 0, 0, 0.5], ["V", "2d", "1/3", "2/3", 0.2573], ["O", "2d", "1/3", "2/3", 0.012], ["O", "6g", 0.1125, 0.3112, 0.3283]]}}, "values": {"formation_energy_eV_per_atom": -2.552, "energy_above_hull_meV_per_atom": 27, "cohesive_energy_eV_per_atom": 5.7, "band_gap_eV": 3.62, "gap_is_direct": false, "least_direct_gap_eV": 3.71, "density_g_per_cm3": 3.98, "volume_Å3_per_atom": 13.55, "magnetic_order": "none", "dimensions_of_bonding": 3, "is_polar": false, "nearest_neighbours_Å": {"V–O": 1.64, "Ge–O": 1.87, "Sr–O": 2.69}, "neighbours": {"Sr": "12 O (6 at 2.69 and 6 at 3.04 Å) [distorted SrO₁₂ cuboctahedron]", "Ge": "6 O at 1.87 Å [GeO₆ octahedron, angles 86 to 94°]", "V": "4 O (1 at 1.64 and 3 at 1.73 Å) [VO₄ tetrahedron, angles 106 to 113°]", "O1": "1 V at 1.64 Å and 3 Sr at 3.04 Å", "O2": "1 V at 1.73 Å, 1 Ge at 1.87 Å (V–O–Ge 146°) and 1 Sr at 2.69 Å"}, "shortest_distances_of_other_pairs_Å": {"Sr–Ge": 3.4, "Ge–V": 3.44, "Sr–V": 3.52}, "lowest_mixture_of_other_formulas": [{"formula": "SrV2O6", "space_group": "Pnma", "share_of_atoms": 0.75, "formation_energy_eV_per_atom": -2.821, "structure_is_from": "the Materials Project"}, {"formula": "GeO2", "space_group": "P4_2/mnm", "share_of_atoms": 0.25, "formation_energy_eV_per_atom": -1.818, "structure_is_from": "the Materials Project"}], "energy_above_that_mixture_meV_per_atom": 18}, "notes_on_the_results": {"notes": ["DFT reaches this structure both by itself and after a learned potential has taken the relaxation's first steps. No distortion of lower symmetry was looked for, except any that an order of spins or orbitals brings, so the crystal may be unstable against one.", "Through its 12 O, Sr shares faces with 2 Ge, and edges with 6 Sr and 6 V. Through its 6 O, Ge shares faces with 2 Sr, and corners with 6 V. Through its 4 O, V shares edges with 3 Sr, and corners with 3 Ge.", "The formation energy is relative to fcc Sr (ferromagnetic in r²SCAN, unlike the real metal; the moments lower that metal by about 8 meV per Sr atom), diamond Ge, bcc V and O₂ molecules.", "The crystal lies 27 meV per atom above another structure of this formula, one built by analogy with a form of SrGeP₂O₈, in space group C2/c. That structure has a formation energy of −2.579 eV per atom and 13.7 Å³ per atom, and is listed with 24 atoms in its primitive cell. On its own mesh of k-points, that structure's gap is 3.5 eV in r²SCAN.", "No moments survive from a start with parallel spins.", "The band gap is indirect, from M to a point near k = (0.64, −0.32, 0.24). The least direct gap lies at M. Here k is in the reciprocal axes of the conventional cell."]}, "run_times": {"relaxation_and_ground_state": ["The learned potential PET-OMat, first guess at the structure, which DFT may not use (12 atoms): 11 s on 4 vCPUs (AMD EPYC).", "r²SCAN single point, 3 runs (12 atoms): from 11 s (72 k-points, spin-polarised) to 14 s (294 k-points) on 4 vCPUs (AMD EPYC), summing to 36 s.", "r²SCAN relaxation, 2 runs (12 atoms): 11 s (36 k-points, 8 steps) and 21 s (72 k-points, 10 steps) on 4 vCPUs (AMD EPYC).", "r²SCAN single point with band energies, 3 runs (12 atoms, 72 k-points): from 9 s (bands at 31 k-points) to 13 s (bands at 70 k-points) on 4 vCPUs (AMD EPYC), summing to 31 s.", "Together these used 7.3 vCPU-minutes."]}}